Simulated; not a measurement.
{"film": "amorphous In–Ga–Zn oxide (In:Ga:Zn = 1:4:1)", "defect": "an oxygen vacancy", "method": "Plane-wave PAW DFT in VASP 6.6.1, with the potentials In_d, Ga_d_GW, Zn, O and H, at 450 eV, in a periodic amorphous cell of about 72 metal atoms, made self-consistent at the one k-point (¼, ¼, ¼). Each run begins with a rough one in PBEsol, which in a charged cell gives a BRMIX warning, as it starts from neutral atoms. Every run is a single point at a structure that r²SCAN relaxed in our DFT code, in a cell that a learned potential had quenched. A defect's structure is a minimum from a search about one site. It needn't be the lowest there, nor its charge the stable one. The cell has one defect for about 100 O, and a uniform background cancels any charge. Its O are matched to the perfect film's by the least movement, which also names any vacant site, and a distance from the defect is from the nearest of that site and its H. r²SCAN and LAK are meta-GGAs, and HSE06 is a screened hybrid. A shift is a core electron's binding energy, as XPS sees it, less its element's mean in the perfect cell. An initial-state shift has no hole, and is that of the depth of r²SCAN's 1s level, for the metals too. A shift with the hole comes from the cost in total energy of taking an electron from one atom's O 1s, In 3d, Ga 2p or Zn 2p shell and out of the cell, while the valence electrons relax, without spin, and the atoms and the other core electrons are held. That cost less the 1s level's depth is set against its mean over eight O, or two atoms of that metal, drawn at random from the perfect cell, and the difference is added to the initial-state shift. A defect's cell is aligned with the perfect one on the levels of the half of the atoms that lie furthest from the defect. The atoms described are any hydroxyl's O, the nearest metal to any H on metal and, where electrons are trapped, the nearby metal or pair of metals whose spheres gain most s electrons in r²SCAN. Beside an H, those must also match the metals that hold the electrons in our DFT code. If that leaves no O or no metal, the most changed one is added, which is that within 4 Å whose 1s level the defect moves most, up or down. In, Ga and Zn count as bonded to O within 2.65, 2.35 and 2.5 Å, and to H within 2.45, 2.2 and 2.25, and H to O within 1.3.", "film's_making": "The film is modelled by 8 cubic, periodic and stoichiometric cells of 174 atoms, with no surface and no hydrogen of their own. A learned potential cooled each from a melt, at 10 K/ps from 1,900 to 700 K, at no pressure. r²SCAN relaxed the cells to zero pressure, though a cube keeps a shear stress of about 1 GPa, and aged them: it put a vacancy (neutral, and +2) or a proton at each O, or a hydride beside each metal atom, relaxed, undid that and relaxed again, and kept any form that was over 0.04 eV lower with no O–O or metal–metal bond. A wider search can still find lower ones. A sputtered or ALD film isn't made so, and its structure may differ.", "known_errors": "An initial-state shift can have the wrong sign beside a defect: in our first 450 or so defects, r²SCAN's hole added 0.4 to 1.0 eV at a hydroxyl, and took 0.3 to 1.0 eV from a metal with trapped electrons, 0.2 ± 0.1 from a hydride's metal and 0.1 ± 0.2 from an O beside a vacancy. Beside a charged defect that was alone, with no free carriers, the shifts would be roughly 0.2 eV higher for each positive charge and lower for each negative one, which can be 100% of them, and that isn't added. The few drawn atoms leave the zero of the shifts with a hole unsure by about 0.04 eV, or 8% of a shift of 0.5 eV. In five defects' cells, a cutoff of 600 eV or four k-points moved r²SCAN's shifts by at most 0.01 eV, or 2% of their mean size. Between gases, such shifts were within about 5% of those of PySCF with all electrons, though each metal had only two or three gases. No larger cell was tried, and no second code has repeated a film.", "lab_check": "Against hydroxyls' measured O 1s shifts in eight crystalline hydroxides and oxyhydroxides, r²SCAN's were 14% (0.16 eV) off on average, mostly too small, which passes our bar of 25%. LAK's and HSE06's were 12% off. In amorphous InGaZnO₄, ZnGa₂O₄ and ZnAl₂O₄, seven separations of O 1s from a metal's line, less the same in that metal's own oxide, were 92% (0.23 eV) off in r²SCAN, which misses that bar, though the sources themselves scatter by 0.1 to 0.3 eV. The shifts of metal–metal bonds in GaSe and InSe had the right sign and were 33% too small, but are too few for a test. No shift at a vacancy or a hydride was checked.", "series": "XPS shifts: oxygen vacancies in amorphous In–Ga–Zn oxide (In:Ga:Zn = 1:4:1)", "cell": {"name": "cell 4, site 159", "atoms_with_no_defect": "In12 Ga48 Zn12 O102", "side_Å": 12.87, "film's_density_g/cm³": 5.53}, "charge": "+2", "metals_about_the_vacant_site_in_the_perfect_film": "In3Ga", "atoms_within_4_Å_of_the_defect_or_described_below,_by_their_numbers_in_this_cell,_xyz_in_Å": "the vacant site: 0.00 0.00 0.00; O 152: 0.14 -2.00 -1.14; O 119: -0.73 1.92 1.09; O 136: 2.23 0.52 -0.56; In 4: -0.72 -2.00 1.06; O 162: -2.26 -0.91 0.26; In 1: -2.21 1.07 -0.17; In 9: 1.26 2.09 0.51; Ga 43: 1.53 -0.98 -1.72; O 95: -0.12 -0.62 2.70; O 147: 0.94 2.63 -1.52; Ga 22: 1.75 -0.75 2.58; O 81: -1.97 1.16 -2.27; O 155: 1.22 0.44 -3.02; O 101: 1.76 1.26 2.57; O 161: 1.32 -2.68 1.56; In 3: -0.45 1.52 3.15; Ga 12: -0.54 1.02 -3.37; O 126: 3.25 -0.86 1.58; O 141: 3.08 -1.83 -1.04; Ga 23: 2.58 1.66 -2.23", "about_this_form": ["The film doesn't go back once this defect is undone, so its changes include a lasting rearrangement."], "atoms": [{"line": "O 1s of atom 119", "is": "the most changed O within 4 Å", "neighbours_(and_how_many_O_each_metal_has)": "In at 2.08 Å (5 O), In at 2.12 Å (5 O), In at 2.12 Å (6 O)", "from_the_defect_Å": 2.32, "in_the_perfect_film": "Ga at 1.91 Å (4 O), In at 2.15 Å (6 O), In at 2.18 Å (6 O), In at 2.41 Å (6 O)", "moved_from_there_Å": 0.41, "initial-state_shift_in_r²SCAN_eV": 0.24, "of_which_the_change_from_the_perfect_film_eV": -0.51, "shift_with_the_hole_eV": {"r²SCAN": -0.08, "LAK": -0.06, "HSE06": -0.03}}, {"line": "In 3d of atom 1", "is": "the most changed metal within 4 Å", "neighbours": "O at 2.03, 2.12, 2.12, 2.25 and 2.31 Å; nearest metal Ga at 2.99 Å", "from_the_defect_Å": 2.46, "in_the_perfect_film": "O at 2.03, 2.13, 2.22, 2.26, 2.41 and 2.41 Å; nearest metal Ga at 3.00 Å", "moved_from_there_Å": 0.25, "initial-state_shift_in_r²SCAN_eV": 0.19, "of_which_the_change_from_the_perfect_film_eV": -0.24, "shift_with_the_hole_eV": {"r²SCAN": 0.18, "LAK": 0.17, "HSE06": 0.2}}], "other_atoms_within_4_Å": {"columns": "the atom (and its neighbours), its distance from the defect in Å, its initial-state shift in r²SCAN, and the change in that from the perfect film, in eV", "rows": ["O 152 (InGa2, was Ga3) 2.30 -0.21 -0.26", "O 136 (InGa3, was InGa2) 2.36 0.17 0.46", "In 4 (6 O) 2.38 -0.18 0.12", "O 162 (In3) 2.46 -0.69 0.01", "In 9 (5 O, was 6 O) 2.50 0.15 0.17", "Ga 43 (5 O, was 4 O) 2.50 0.38 0.08", "O 95 (In2GaZn) 2.78 0.15 -0.07", "O 147 (InGa2) 3.18 -0.06 0.17", "Ga 22 (5 O) 3.21 0.17 -0.18", "O 81 (InGa2) 3.22 0.03 -0.20", "O 155 (Ga3) 3.28 0.47 -0.09", "O 101 (In2Ga2) 3.36 0.48 -0.20", "O 161 (InGa2Zn) 3.37 0.07 -0.16", "In 3 (6 O) 3.53 0.21 -0.17", "Ga 12 (4 O) 3.56 0.41 -0.08", "O 126 (Ga3) 3.71 -0.28 -0.37", "O 141 (InGa3) 3.73 0.19 -0.25", "Ga 23 (6 O) 3.79 0.04 0.17"]}, "initial-state_shifts_in_r²SCAN_of_the_cell's_101_O": {"mean_change_from_the_perfect_film_of_the_12_within_4_Å_eV": -0.12, "greatest_eV": {"here": 0.82, "at_the_same_sites_in_the_perfect_film": 0.89}, "number_over_+0.8_eV": {"here": 1, "at_the_same_sites_in_the_perfect_film": 3}}, "rough_addition_to_the_shifts_beside_the_defect_if_it_were_alone,_with_no_background_or_free_carriers,_as_a_point_charge_in_the_film's_calculated_static_permittivity_eV": 0.44, "mean_seconds_for_one_hole_on_16_vCPUs,_with_the_last_two_starting_from_r²SCAN's_orbitals": {"the start in PBEsol": 500, "r²SCAN": 712, "LAK": 679, "HSE06": 3708}, "run_times": ["r²SCAN ground state, with core levels and field gradients, in VASP, 2 runs (173 to 174 atoms): 483 to 909 s each on 16 vCPUs (AMD EPYC, Intel Xeon).", "single points with a core hole in r²SCAN, then LAK, then HSE06, in VASP, 2 runs (173 atoms): 5,313 to 5,888 s each on 16 vCPUs (AMD EPYC).", "LAK ground state, with core levels and field gradients, in VASP (173 atoms): 564 s on 16 vCPUs (Intel Xeon).", "HSE06 ground state, with core levels and field gradients, in VASP (173 atoms): 2,772 s on 16 vCPUs (Intel Xeon)."]}